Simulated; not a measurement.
{"formula": "La5Ni2Cu5", "space_group": "C2/m", "property": "optical response and colour of a metal", "method": {"name": "r²SCAN", "program": "dft", "known_error": "In our tests on 21 metals, its reflectance near 633 nm missed the measured one by 4 percentage points in the median, but by 19 to 28 in copper, TiN and AuAl₂, and in an earlier test by 38 in VN."}, "notes": ["The spectrum is that of independent particles, without local fields or spin–orbit coupling. The free electrons' damping isn't calculated, but taken as 0.1 eV. The transitions between bands are smeared by 0.1 eV, and their lifetimes, which would smooth peaks and dips, are left out.", "A reflectance is a flat surface's at normal incidence, and the colour is that of its mirror reflection in daylight. They and ε are means over polarisations. The film is free-standing and has that mean ε, and the sunlight is AM1.5G. The sphere is far smaller than the wavelength, and a value for a range is a mean over photon energy.", "r²SCAN puts the filled d bands of Cu too high, so any transitions from them begin too low, in a true metal by some tenths of an eV. r²SCAN misplaces the f levels of La, so the transitions from or to them are unreliable.", "The lowest plasmon is taken as the first energy at which ε₁ rises through zero with an ε₂ under 2, or under 5 if that zero is sharp. The strongest peak of energy loss can lie far higher. Over 8 eV ε₁ often grazes zero, so the plasmon can be many eV wide, and another zero could have counted. Its energy hasn't been tested against measurement."], "values": {"unscreened_plasma_energy_of_free_electrons_eV": 2.97, "least_unscreened_plasma_energy_over_polarisations_eV": 2.44, "polarisation_of_plasmon_and_onset": "in the direction in which the crystal conducts best", "lowest_plasmon_eV": 11.3, "interband_onset_eV": null, "reflectance_percent": {"450 nm": 52, "550 nm": 56, "633 nm": 58, "650 nm": 59}, "permittivity_at_633_nm": {"ε1": -5.7, "ε2": 15}, "interband_ε2": {"0.5 eV": 92, "0.75 eV": 57, "1 eV": 43, "1.25 eV": 32, "1.5 eV": 23, "2 eV": 15, "3 eV": 9.5, "5 eV": 5.5}, "plasmonic_quality_−ε1/ε2_at_633_nm": 0.37, "colour_CIELAB": {"L*": 80, "a*": 0, "b*": 4, "C*": 4}, "sunlight_absorbed_by_an_opaque_piece_percent": 38, "daylight_through_a_10_nm_film_percent": 29, "width_of_hyperbolic_range_eV": 0.0, "absorption_of_a_small_sphere_in_water_um2_per_um3": {"400 to 700 nm": 21, "700 to 1350 nm": 5.1}, "mean_interband_ε2_from_800_to_2500_nm": 46}, "structure": {"cell": {"a": 15.658, "b": 4.013, "c": 11.468, "beta": 131.97}, "sites": [["La", "2a", 0, 0, 0], ["La", "4i", 0.3018, 0, 0.4064], ["La", "4i", 0.3846, 0, 0.1875], ["Ni", "4i", 0.3864, 0, 0.7379], ["Cu", "2c", 0, 0, 0.5], ["Cu", "4i", 0.0693, 0, 0.3338], ["Cu", "4i", 0.2922, 0, 0.8517]], "relaxed_in": "r²SCAN", "starting_structure": "a calculated one from the Alexandria database"}, "ground_state": {"method": "r²SCAN", "program": "dft", "energy_above_hull_meV_per_atom": 46, "magnetic_order": "none"}, "notes_on_the_results": {"notes": ["The free electrons' plasma energy is 2.97 eV (3.5 along b, 2.9 at 15° from a and 2.4 at 27° from c). The plasmon is given for light polarised in the direction in which the crystal conducts best. With the transitions between bands, the lowest plasmon lies at 11.30 eV, where that polarisation's ε₁ rises through zero and ε₂, with the free electrons' part, is 0.80.", "For light polarised in the direction in which the crystal conducts best, the ε₂ of the transitions between bands is already over 1 at 0.3 eV, the lowest energy that is looked at, so no onset is given. A clear window, in which it stays under 1 just above the plasmon, is looked for only where the plasmon lies under 5 eV.", "At 633 nm, depending on the polarisation, the reflectance runs from 54 to 61%, a contrast of 7 points.", "The absorption of a small sphere of it in water has no strong, clear peak between 0.5 and 5 eV, but rises to 97 μm² per μm³ by 5 eV. The sphere's plasmon needs ε₁ near −3.5 and a small ε₂."]}, "run_times": {"this_property": ["r²SCAN single point with independent-particle optics (12 atoms, 288 k-points, 241 bands, k·p interpolation between the k-points): 2.0 min on 16 vCPUs (AMD EPYC)."]}}